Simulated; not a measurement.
{"formula": "NaTl2RhF6", "space_group": "Fm-3m", "property": "refractive index and optical absorption", "method": {"name": "r²SCAN by independent particles, moved to HSE06's gap, without excitons, local fields, phonons or spin–orbit coupling", "program": "dft", "known_error": "In our tests on 54 crystals with direct gaps over 1.2 eV, it missed the refractive index measured below the gap by 3% on average, while Abbe numbers were about a quarter too high, and absorption near the edge was often only half the measured."}, "notes": ["If p, d or f levels of Tl form a band edge, spin–orbit coupling mixes them, which can brighten a weak or forbidden transition, though not one that parity forbids.", "If this gap lies between the filled and the empty d levels of Rh, excitations within that shell can absorb light far below it.", "The onsets share the error of HSE06's gap. In our tests on 13 compounds of Ru, Rh or Os without moments, to which it gave under 2.3 eV, HSE06's gap was always wider than the measured one, by 0.35 eV on average.", "In our tests on five halides of Tl or Pb, HSE06's gap with the coupling was 0.4 to 1.0 eV narrower than the measured one.", "The remaining notes are on the crystal's structure and ground state.", "In our tests on compounds of Rh, Ir, Pd, Pt or Au with oxygen or a halogen, the gap in r²SCAN was typically 30 to 50% narrower than HSE06's, which may itself be too wide.", "With spin–orbit coupling a gap in r²SCAN is usually too narrow, so it needn't be nearer the real one than the gap without."], "caution": "Some of these results are doubtful; see the notes after them.", "values": {"refractive_index_at_long_wavelengths": 1.77, "electronic_permittivity": 3.14, "refractive_index_at_589_nm": 1.8, "abbe_number": 41, "onset_of_direct_absorption_at_1_per_μm_eV": 4.13, "onset_above_band_gap_eV": 0.14, "onset_of_direct_absorption_at_10_per_μm_eV": 6.98, "direct_absorption_at_589_nm_per_μm": 0, "efficiency_of_an_ideal_solar_cell_0.5_μm_thick_by_direct_absorption_percent": 0.0}, "structure": {"cell": {"a": 8.484}, "sites": [["Na", "4a", 0, 0, 0], ["Tl", "8c", 0.25, 0.25, 0.25], ["Rh", "4b", 0.5, 0.5, 0.5], ["F", "24e", 0.2657, 0, 0]], "relaxed_in": "r²SCAN", "starting_structure": "a measured one from the Crystallography Open Database"}, "ground_state": {"method": "r²SCAN", "program": "dft", "energy_above_hull_meV_per_atom": 0, "magnetic_order": "none"}, "notes_on_the_results": {"notes": ["Every transition is moved up by 1.59 eV, which makes the least direct gap 3.99 eV, as in HSE06. That is also its band gap.", "The transition across r²SCAN's least direct gap, at X, is forbidden or nearly so: its Kane energy 2|p|²/m is under 0.01 eV. The first transition at that point whose mean Kane energy is 1 eV or more lies 2.95 eV higher.", "Up to 11 eV, the mean ε₂, smoothed, has 5 peaks, of which the lowest in energy and the most prominent are 0.13 at 4.2 eV, 7.3 at 8.3 eV, 8.2 at 9.0 eV and 4.7 at 10.3 eV.", "Spin–orbit coupling, which is left out, narrows the least direct gap by 0.09 eV, and may move the onsets by as much."]}, "run_times": {"this_property": ["HSE06 single point with band energies (10 atoms, 4×4×4 k-mesh, bands at 1 k-point): 13 s on 16 vCPUs (AMD EPYC).", "r²SCAN single point with independent-particle optics, 2 runs (10 atoms, 5×5×5 k-mesh): 5 s (1 k-point for the optics, 21 empty bands) and 38 s (38 empty bands) on 4 vCPUs (AMD EPYC).", "Together these used 6.3 vCPU-minutes."]}}